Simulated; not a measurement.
{"formula": "YPd2Zn10", "space_group": "Fmmm", "property": "plasma frequency and Fermi velocity", "method": {"name": "r²SCAN", "program": "The DFT code and BoltzTraP2 26.3.1", "known_error": "In our tests on 28 metals, its plasma frequencies missed the measured ones by 13% in the median and were mostly too high, most of all in the magnets Fe and FeSn, at 1.7 and 2.6 times the measured."}, "notes": ["BoltzTraP2 interpolated the bands from 3541 irreducible k-points. The sums over the Fermi surface are at 300 K, without spin–orbit coupling. The plasma frequency is Drude's, unscreened. All electrons are taken to have one mean free path λ, which isn't calculated. Correlations that make electrons heavier are left out."], "values": {"plasma_frequency_eV": 5.43, "rms_fermi_velocity_1e5_m_per_s": 6.59, "resistivity_times_mean_free_path_1e-16_ohm_m2": 11.9, "lowest_plasma_frequency_eV": 5.23, "highest_plasma_frequency_eV": 5.62, "resistivity_times_mean_free_path_along_best_axis_1e-16_ohm_m2": 11.7, "resistivity_times_mean_free_path_along_worst_axis_1e-16_ohm_m2": 12.2}, "structure": {"cell": {"a": 5.308, "b": 12.292, "c": 12.38}, "sites": [["Y", "4a", 0, 0, 0], ["Pd", "8d", 0.25, 0, 0.25], ["Zn", "8e", 0.25, 0.25, 0], ["Zn", "16m", 0, 0.1088, 0.3923], ["Zn", "16m", 0, 0.1734, 0.1781]], "relaxed_in": "r²SCAN", "starting_structure": "a calculated one from the Alexandria database"}, "ground_state": {"method": "r²SCAN", "program": "dft", "energy_above_hull_meV_per_atom": 68, "magnetic_order": "none"}, "notes_on_the_results": {"notes": ["The plasma frequency is 5.62 eV along a, 5.44 along c and 5.23 along b, with a root mean square of 5.43. On their own k-mesh, these sums have 0.40 states per eV and atom at the Fermi level.", "The resistivity times λ is 11.7 × 10⁻¹⁶ Ω m² along b, 11.7 along c and 12.2 along a, with a harmonic mean of 11.9."]}, "run_times": {"this_property": ["r²SCAN single point with band energies, 11 runs (13 atoms, 256 k-points): from 12 s (bands at 71 k-points) to 43 s (bands at 1,323 k-points) on 16 vCPUs (AMD EPYC), summing to 4.4 min.", "BoltzTraP2, band interpolation and Boltzmann transport, 4 runs (13 atoms, 6 bands): from 5 s (71 irreducible k-points) to 14 s (1,323 irreducible k-points) on 4 vCPUs (AMD EPYC), summing to 34 s.", "BoltzTraP2, band interpolation and Boltzmann transport (13 atoms, 6 bands, 3,541 irreducible k-points): 40 s on 32 vCPUs (AMD EPYC).", "Together these used 94 vCPU-minutes."]}}